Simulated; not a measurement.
{"material": "amorphous SiO₂/largely crystalline HfO₂ with an oxide layer of 50% Bi and 50% Sn, at 3.6×10¹⁴ cations/cm²", "family": "thinner and thicker dipole layers between amorphous silica and largely crystalline hafnia", "design": {"dopant": "Bi", "codopant": "Sn", "share": 50, "cations": 4}, "added_cations_1e14_per_cm2": {"Bi": 1.81, "Sn": 1.81}, "method": "Learned potentials made this structure. NEP89 quenched the two films, and PET-MAD relaxed them, and then, with every mass set to 25 u, melted the middle of the stack at 5000 K, held it at 3200 K for 4.5 ps, cooled it to 1400 K in 9 ps and then to 100 K, and relaxed it. r²SCAN at 500 eV (PAW, Γ point, dipole correction) then relaxed it for up to 12 steps, towards 0.12 eV/Å. Atoms tagged 0 stayed where the potentials put them, and those tagged 2 moved as one body. The undoped stacks' and crystalline oxides' values were calculated beforehand in the DFT code, with the same PAW files. A threshold shift is the vacuum step of a blank, which is the same stack with a layer of HfO₂, less this stack's. The blank's layer has as many cations as this one. What HSE06 adds to the blank is taken from a blank with eight. No cell was tested for whether bonds still join the silica to the hafnia.", "check_against_measurements": "At this dose the method failed its check. With La, Al and Y, mean shifts from the blank were 0.165 V off, where predicting no shift gives 0.166, though the three came out in the measured order. From the stack with no layer, which wasn't the check's zero, they were 0.05 V off. The measured values were interpolated or scaled from other doses, and the other elements and quantities are unchecked at this one. No measured shift was compared for Bi. No measured shift was compared for Sn.", "limits": "There is no silicon channel, gate metal or fixed charge, and the layer was put at the interface by hand. The potentials have no explicit long-range electrostatics. PET-MAD's energies favour large dipoles more than r²SCAN's do, so it probably exaggerates differences between layers. The slab's free faces can set its gap. The melt's height is fixed by an assumed volume for each oxide, which the added thickness mostly repeats.", "note": "This is one small glass. Its step scatters from glass to glass by 0.6 to 1.2 V, depending on the layer, so only the mean of many is a prediction. A state's shares are as the DFT code divides it among the atoms, and another division would give other shares.", "zero_of_the_shifts": "The blank only adds HfO₂ to HfO₂, which should shift nothing, yet its vacuum step lies 0.21 ± 0.05 V from that of the stack with no layer, for an unknown cause. So the zero of these shifts is unsure by about that much, and those from the blank were mostly more negative than the measured ones. This layer's mean shift is negative from the blank and positive from the stack with no layer, so the calculation doesn't show which way it moves a threshold.", "threshold_shift_of_all_cells_V": {"mean": -0.192, "standard_error": 0.061, "cells": 123, "mean_from_the_stack_with_no_layer": 0.01}, "r2SCAN": {"vacuum_step_hafnia_less_silica_eV": -1.451, "slab_gap_eV": 3.286, "highest_filled_state_shares": {"O": 0.95, "Si": 0.0, "Hf": 0.04, "Bi": 0.0, "Sn": 0.0}, "lowest_empty_state_shares": {"O": 0.54, "Si": 0.03, "Hf": 0.03, "Bi": 0.02, "Sn": 0.38}, "threshold_shift_V": -0.541, "largest_force_left_eV_per_angstrom": 0.046, "dopants": {"Bi": {"effective_coordination_number": 2.97, "oxygen_bond_angstrom": 2.15, "share_of_its_oxygens_on_Si": 0.5, "share_of_its_oxygens_on_Hf": 0.67}, "Sn": {"effective_coordination_number": 4.36, "oxygen_bond_angstrom": 2.011, "share_of_its_oxygens_on_Si": 0.5, "share_of_its_oxygens_on_Hf": 0.38}}, "Si_O_Si_bridges": 44, "oxygens_on_one_Si": 8, "O_O_bonds": 0}, "structure_from_the_learned_potentials": {"cell_angstrom": [10.5, 10.5, 28.0], "elements": "O O O Si O Si O Si O O O Si Si O Si O Si O O Si O O O Si Si O O O Si Si O Si O Si O Si O Si O Si O O Si O Si O O O O Si O O O O O O O O O O Si O Si O Si O O O O O Si O Hf Hf O Hf O O O O O O Hf O Hf Hf O Hf O Hf O O O O O Hf Hf Hf O O Hf O Hf O O O O Hf Hf O O O Hf O O O Hf O O Hf O O O Hf O O O O O O Hf O Hf O O O Hf O O Hf O O Hf O Bi O Sn Sn O Bi O O O O O", "tags": "11101001101000111110100100000011100101010110010010110101001111001000111022211212212212111122111211121212112121212212112221222121211121221212122111111111111", "positions_angstrom": [[2.516, 6.007, 9.987], [3.323, 1.731, 11.51], [4.701, 0.271, 9.805], [3.048, 6.274, 8.46], [5.499, 5.573, 9.494], [3.704, 4.766, 5.995], [3.866, 1.414, 7.505], [3.538, 0.225, 10.89], [0.41, 8.871, 12.364], [5.513, 8.206, 5.38], [7.184, 5.767, 11.4], [8.765, 9.824, 6.313], [5.03, 0.634, 8.322], [2.208, 0.648, 5.556], [1.636, 8.325, 13.288], [6.213, 7.456, 12.889], [5.608, 7.108, 8.992], [9.136, 0.299, 11.99], [8.445, 1.536, 9.851], [8.962, 6.721, 6.504], [2.454, 9.506, 14.025], [8.94, 5.704, 7.784], [10.147, 10.12, 5.468], [2.197, 5.861, 11.567], [7.987, 1.631, 8.299], [7.657, 6.452, 5.533], [0.04, 3.918, 8.941], [5.44, 9.821, 7.43], [5.764, 9.775, 5.823], [8.961, 4.293, 8.58], [4.181, 9.859, 12.081], [5.906, 6.337, 14.088], [0.768, 1.411, 9.038], [3.611, 1.467, 5.905], [2.461, 5.691, 5.392], [7.068, 7.392, 11.518], [8.666, 0.412, 7.502], [8.899, 1.817, 11.384], [1.766, 6.825, 7.638], [0.951, 10.308, 9.134], [6.324, 6.992, 7.577], [7.803, 4.18, 9.72], [3.577, 3.302, 11.086], [6.371, 1.542, 8.372], [6.106, 6.777, 5.972], [7.848, 2.696, 12.258], [8.414, 3.063, 7.65], [5.112, 5.533, 5.569], [2.24, 10.102, 10.14], [1.471, 6.856, 6.03], [6.331, 7.958, 10.165], [10.229, 9.533, 9.906], [4.819, 0.511, 5.228], [0.658, 5.488, 11.919], [8.879, 8.308, 6.909], [3.129, 4.553, 12.075], [3.632, 4.993, 7.615], [3.628, 3.132, 5.582], [2.498, 7.246, 12.389], [10.39, 2.561, 11.229], [9.672, 9.361, 11.444], [6.773, 4.921, 13.903], [1.202, 9.896, 5.975], [1.726, 8.403, 5.495], [6.436, 4.667, 10.438], [1.096, 9.805, 7.579], [4.09, 7.516, 8.658], [7.354, 10.024, 5.496], [5.236, 3.563, 10.884], [2.339, 3.333, 9.983], [0.784, 2.808, 9.863], [10.402, 6.494, 5.762], [4.186, 9.375, 22.338], [9.443, 9.37, 22.35], [5.333, 0.622, 22.772], [2.91, 9.492, 18.567], [1.634, 4.197, 19.067], [0.407, 2.37, 20.953], [1.923, 9.105, 16.937], [5.659, 5.874, 20.953], [5.329, 4.125, 22.767], [4.812, 6.165, 17.756], [4.182, 5.872, 22.337], [8.189, 2.37, 20.767], [5.718, 0.446, 17.347], [1.524, 0.622, 21.235], [7.623, 1.44, 14.707], [0.334, 8.16, 16.442], [1.7, 0.596, 19.149], [8.832, 6.158, 18.516], [0.41, 9.372, 20.955], [8.184, 5.874, 20.766], [4.989, 10.493, 15.558], [5.228, 3.67, 15.728], [4.142, 3.841, 18.509], [1.519, 7.621, 21.231], [5.829, 4.283, 17.538], [2.659, 2.361, 18.567], [7.229, 7.699, 19.037], [2.893, 0.627, 22.711], [8.812, 0.811, 16.097], [0.086, 7.617, 22.765], [2.97, 5.718, 18.555], [5.329, 7.623, 22.768], [6.953, 3.947, 19.182], [6.86, 0.498, 19.187], [8.147, 0.623, 22.728], [6.12, 7.601, 17.257], [4.184, 2.372, 22.34], [4.006, 0.913, 18.185], [2.932, 5.869, 20.748], [4.823, 9.009, 17.942], [1.52, 4.12, 21.233], [2.938, 9.383, 20.75], [0.478, 4.363, 14.807], [5.664, 9.375, 20.958], [8.395, 2.566, 18.616], [7.333, 5.777, 17.311], [2.889, 4.124, 22.706], [9.441, 2.368, 22.35], [0.404, 5.869, 20.95], [9.717, 8.111, 18.265], [8.144, 7.623, 22.723], [6.774, 4.123, 21.249], [0.086, 4.119, 22.768], [2.307, 5.394, 16.687], [2.936, 2.37, 20.749], [4.801, 2.042, 13.556], [2.89, 7.624, 22.7], [9.865, 9.698, 15.7], [8.369, 9.542, 18.757], [9.537, 4.253, 18.582], [9.438, 5.868, 22.349], [6.881, 2.217, 17.256], [8.143, 4.122, 22.723], [8.193, 9.38, 20.767], [0.413, 4.138, 16.838], [0.09, 0.619, 22.77], [2.172, 7.556, 19.067], [6.778, 0.624, 21.252], [7.358, 9.65, 16.966], [5.663, 2.372, 20.959], [6.774, 7.623, 21.25], [9.493, 2.645, 16.623], [3.286, 4.35, 14.95], [1.861, 2.717, 16.816], [4.128, 0.147, 13.867], [6.572, 2.896, 13.906], [10.154, 6.139, 16.875], [10.021, 5.724, 13.649], [0.84, 7.423, 14.472], [9.283, 0.714, 18.202], [6.337, 7.235, 15.364], [8.495, 8.202, 11.588], [4.328, 6.016, 14.233]]}, "structure_after_r2SCAN": {"cell_angstrom": [10.5, 10.5, 28.0], "elements": "O O O Si O Si O Si O O O Si Si O Si O Si O O Si O O O Si Si O O O Si Si O Si O Si O Si O Si O Si O O Si O Si O O O O Si O O O O O O O O O O Si O Si O Si O O O O O Si O Hf Hf O Hf O O O O O O Hf O Hf Hf O Hf O Hf O O O O O Hf Hf Hf O O Hf O Hf O O O O Hf Hf O O O Hf O O O Hf O O Hf O O O Hf O O O O O O Hf O Hf O O O Hf O O Hf O O Hf O Bi O Sn Sn O Bi O O O O O", "tags": "11101001101000111110100100000011100101010110010010110101001111001000111022211212212212111122111211121212112121212212112221222121211121221212122111111111111", "positions_angstrom": [[2.537, 5.951, 9.971], [3.383, 1.713, 11.556], [4.725, 0.27, 9.809], [3.048, 6.274, 8.46], [5.498, 5.554, 9.468], [3.704, 4.766, 5.995], [3.866, 1.414, 7.505], [3.58, 0.215, 10.91], [0.496, 8.769, 12.389], [5.513, 8.206, 5.38], [7.174, 5.721, 11.369], [8.765, 9.824, 6.313], [5.03, 0.634, 8.322], [2.208, 0.648, 5.556], [1.756, 8.224, 13.269], [6.35, 7.383, 12.925], [5.609, 7.098, 8.995], [9.246, 0.206, 11.96], [8.473, 1.498, 9.841], [8.962, 6.721, 6.504], [2.573, 9.392, 14.043], [8.94, 5.704, 7.784], [10.147, 10.12, 5.468], [2.282, 5.804, 11.557], [7.987, 1.631, 8.299], [7.657, 6.452, 5.533], [0.04, 3.918, 8.941], [5.44, 9.821, 7.43], [5.764, 9.775, 5.823], [8.961, 4.293, 8.58], [4.232, 9.803, 12.063], [6.174, 6.169, 14.068], [0.765, 1.392, 9.012], [3.611, 1.467, 5.905], [2.461, 5.691, 5.392], [7.131, 7.343, 11.506], [8.666, 0.412, 7.502], [8.98, 1.717, 11.362], [1.766, 6.825, 7.638], [0.987, 10.294, 9.134], [6.324, 6.992, 7.577], [7.81, 4.148, 9.716], [3.614, 3.256, 11.056], [6.371, 1.542, 8.372], [6.106, 6.777, 5.972], [7.944, 2.561, 12.269], [8.414, 3.063, 7.65], [5.112, 5.533, 5.569], [2.275, 10.125, 10.146], [1.471, 6.856, 6.03], [6.351, 7.922, 10.178], [10.314, 9.452, 9.904], [4.819, 0.511, 5.228], [0.753, 5.433, 11.941], [8.879, 8.308, 6.909], [3.218, 4.507, 12.057], [3.632, 4.993, 7.615], [3.628, 3.132, 5.582], [2.636, 7.19, 12.347], [10.442, 2.507, 11.215], [9.77, 9.257, 11.437], [7.018, 4.757, 13.838], [1.202, 9.896, 5.975], [1.726, 8.403, 5.495], [6.43, 4.638, 10.4], [1.096, 9.805, 7.579], [4.09, 7.516, 8.658], [7.354, 10.024, 5.496], [5.259, 3.511, 10.819], [2.362, 3.275, 9.975], [0.798, 2.788, 9.836], [10.402, 6.494, 5.762], [4.713, 9.063, 22.314], [9.97, 9.058, 22.326], [5.86, 0.31, 22.748], [3.368, 9.186, 18.542], [2.128, 3.882, 19.064], [0.934, 2.058, 20.93], [2.366, 8.781, 16.924], [6.186, 5.562, 20.929], [5.856, 3.812, 22.743], [5.272, 5.855, 17.746], [4.709, 5.559, 22.314], [8.716, 2.058, 20.743], [6.137, 0.146, 17.292], [2.051, 0.31, 21.212], [7.945, 1.261, 14.709], [0.737, 7.907, 16.436], [2.167, 0.286, 19.122], [9.272, 5.847, 18.477], [0.937, 9.06, 20.931], [8.711, 5.561, 20.743], [5.296, 10.261, 15.523], [5.665, 3.415, 15.693], [4.613, 3.523, 18.463], [2.046, 7.308, 21.208], [6.296, 3.974, 17.523], [3.12, 2.051, 18.541], [7.693, 7.389, 19.009], [3.42, 0.314, 22.687], [9.175, 0.553, 16.041], [0.613, 7.304, 22.741], [3.441, 5.406, 18.533], [5.856, 7.31, 22.745], [7.464, 3.684, 19.151], [7.318, 0.185, 19.16], [8.674, 0.31, 22.705], [6.556, 7.294, 17.244], [4.71, 2.059, 22.316], [4.466, 0.604, 18.19], [3.459, 5.556, 20.725], [5.274, 8.718, 17.898], [2.047, 3.808, 21.209], [3.465, 9.071, 20.726], [0.907, 4.126, 14.774], [6.191, 9.063, 20.935], [8.873, 2.27, 18.591], [7.791, 5.478, 17.246], [3.416, 3.811, 22.682], [9.968, 2.055, 22.326], [0.931, 5.557, 20.926], [10.156, 7.818, 18.243], [8.671, 7.31, 22.7], [7.301, 3.81, 21.225], [0.613, 3.807, 22.744], [2.739, 5.09, 16.677], [3.463, 2.058, 20.725], [5.013, 1.841, 13.598], [3.417, 7.312, 22.677], [10.265, 9.45, 15.71], [8.802, 9.258, 18.716], [10.026, 3.953, 18.55], [9.965, 5.556, 22.325], [7.317, 1.922, 17.261], [8.67, 3.809, 22.699], [8.72, 9.068, 20.744], [0.848, 3.84, 16.805], [0.617, 0.307, 22.746], [2.652, 7.243, 19.053], [7.305, 0.311, 21.229], [7.773, 9.371, 16.921], [6.19, 2.06, 20.936], [7.3, 7.311, 21.226], [9.912, 2.365, 16.581], [3.65, 4.086, 14.909], [2.298, 2.418, 16.797], [4.305, -0.035, 13.896], [6.804, 2.702, 13.954], [10.576, 5.848, 16.831], [10.26, 5.486, 13.762], [1.056, 7.23, 14.441], [9.722, 0.423, 18.154], [6.728, 6.996, 15.346], [8.575, 8.121, 11.549], [4.603, 5.84, 14.294]]}, "run_times": ["melt and quench of 2 cells with the learned potential PET-MAD, 64 runs (155 atoms): 1,879 to 5,284 s each on 4 vCPUs (AMD EPYC, Intel Xeon).", "r²SCAN relaxation, 128 runs (155 atoms): 81 to 1,087 s each on 16 vCPUs (AMD EPYC, Intel Xeon).", "HSE06 single point, 4 runs (155 atoms): 502 to 830 s each on 16 vCPUs (AMD EPYC, Intel Xeon)."]}